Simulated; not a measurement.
{"formula": "Rb2USCl5", "space_group": "I4mm", "property": "orbital make-up of the electronic states", "method": {"name": "r²SCAN+U (U = 1 eV on uranium), with Löwdin's projections of the states", "program": "dft", "known_error": "We haven't tested it with a U on an f shell, and without a U another choice of orbitals often changes a share by 10 to 60% of itself, and typically moves a centre by 0.1 eV, or by 0.3 for an early metal's d and 0.7 for a metal's p."}, "notes": ["The DFT code projects the states on free atoms' orbitals, made orthogonal by Löwdin's method, and our own script averages over energy, so counts and shares are approximate.", "A shell's centre is the mean energy of the middle 80% of its filled states, over all its element's atoms, and its marks are the means around their 10% and 90% points. Its count includes its share of the bonds, so a formally empty shell has one too.", "Energies are from the valence-band top, and states are counted down to −12 eV, or −17 for Rb 4p, U 6d, S 3p and Cl 3p. A shell may have gaps between its marks, so its centre is a mean and needn't be a level. Weight in a distant band can pull a mark far out, and the centre too.", "The U lowers the filled states of the shell that it acts on and raises the empty ones, so these figures depend on its size.", "In reality the 5f states of U are much changed by spin–orbit coupling and by correlation, which are left out, so their figures are only a rough guide.", "The shares of the highest filled and the lowest empty state are means over any states that are degenerate with them. Those within 0.3 eV can differ, since a flatter band nearby can outweigh that state.", "The rest of the states lies in shells that aren't named, such as most elements' outer s, or in no orbital, as between the atoms. Most metals' empty p shells aren't projected on, so their neighbours' counts and shares take in part of that weight.", "The d shell of U is wide enough to take in part of the neighbours' states, so its weight in the filled states can be too high.", "These states are calculated without spin–orbit coupling, which would split Rb 4p.", "The remaining notes are on the crystal's structure and ground state.", "The ground state's moments on uranium are the spins alone, without the orbital moments that spin–orbit coupling brings. The real moments on uranium, and their order, may be quite different, or they may vanish.", "In our tests on UO₂, CeO₂ and CeF₃, the gap in r²SCAN+U was about 1 to 3 eV too narrow (against the measured gaps in Chen and Kaltsoyannis, J. Phys. Chem. C 126, 11426, 2022; Lukens et al., Chemical Science, 2023; and Itoh et al., Journal of Luminescence, 2009).", "With spin–orbit coupling a gap in r²SCAN+U is usually too narrow, so it needn't be nearer the real one than the gap without.", "r²SCAN+U can choose the wrong magnetic order, or give one to a crystal that really has none."], "caution": "The crystal's structure or ground state is in some doubt; see the notes after the results.", "values": {"filled_shells": {"Rb 4p": {"electrons_per_atom": 6.0, "centre_eV": -9.65, "lower_mark_eV": -9.7, "upper_mark_eV": -9.5}, "U 6d": {"electrons_per_atom": 2.6, "centre_eV": null, "lower_mark_eV": null, "upper_mark_eV": -1.0}, "U 5f": {"electrons_per_atom": 2.7, "centre_eV": -0.81, "lower_mark_eV": -2.2, "upper_mark_eV": -0.2}, "S 3p": {"electrons_per_atom": 4.5, "centre_eV": -0.31, "lower_mark_eV": -1.7, "upper_mark_eV": -0.1}, "Cl 3p": {"electrons_per_atom": 5.4, "centre_eV": -2.31, "lower_mark_eV": -3.2, "upper_mark_eV": -1.5}}, "shares_within_0.3_eV_of_the_valence_band_top_percent": {"S 3p": 62, "U 5f": 17, "Cl 3p": 15, "U 6d": 4, "the rest": 3}, "shares_within_0.3_eV_of_the_conduction_band_bottom_percent": {"U 5f": 79, "Cl 3p": 15, "S 3p": 3, "U 6d": 1, "the rest": 2}, "shares_of_the_highest_filled_state_percent": {"S 3p": 65, "Cl 3p": 20, "U 5f": 10, "U 6d": 5, "the rest": 1}, "shares_of_the_lowest_empty_state_percent": {"U 5f": 83, "Cl 3p": 12, "S 3p": 2, "U 6d": 1, "the rest": 3}}, "structure": {"cell": {"a": 7.316, "c": 10.515}, "sites": [["Rb", "4b", 0, 0.5, 0], ["U", "2a", 0, 0, 0.2414], ["S", "2a", 0, 0, 0.0136], ["Cl", "2a", 0, 0, 0.4889], ["Cl", "8c", 0.2507, 0.2507, 0.252]], "relaxed_in": "r²SCAN+U (U = 1 eV on uranium)", "starting_structure": "a calculated one from the Alexandria database"}, "ground_state": {"method": "r²SCAN+U", "program": "dft", "energy_above_hull_meV_per_atom": 69, "magnetic_order": "antiferromagnetic"}, "notes_on_the_results": {"notes": ["Part of U 6d lies far down, among the s bands, which pull its lower mark down to −14.5 eV, and can pull its centre too, which comes out at −4.76 eV, so neither is given as a value.", "The highest energy at which Rb 4p holds most of the states is −9.39 eV, and the next band begins 5.70 eV above that.", "The remaining notes are on the crystal's structure and ground state.", "The spins lie 7.3 Å or more apart and hardly couple, so they would be paramagnetic at all but the lowest temperatures.", "The electrons with a U may settle in several states, and this is the lowest that a search found in this cell."]}, "run_times": {"this_property": ["r²SCAN+U single point with density of states (18 atoms, 48 k-points, 384-point k-mesh for the density of states, spin-polarised): 1.9 min on 16 vCPUs (Intel Xeon)."]}}